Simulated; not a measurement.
{"formula": "PtAu2Sb6", "space_group": "P-31m", "property": "Mössbauer parameters", "of": {"nucleus": "121Sb"}, "method": {"name": "r²SCAN+rVV10", "program": "dft", "known_error": "In our tests its isomer shifts missed 16 measured ones by 0.5 mm/s on average, and its quadrupole couplings missed 83 measured ones of various elements, three of them Sb's, by 10% in the median."}, "notes": ["The parameters are for atoms at rest. Velocities are for the γ ray of 37.13 keV. The coupling is eQVzz, for the ground level's tabulated quadrupole moment Q of −543 mb (Stone, IAEA, INDC(NDS)-0833, 2021).", "The isomer shift is against InSb, from the density at the nucleus by a straight line that is fitted to the measured shifts of 16 sites. In our tests that line put InSb itself at +0.47 mm/s, and not at zero. How well it ranks similar crystals hasn't been tested.", "Spin–orbit coupling is left out, which can move the gradients at and beside Pt, Au and Sb. In our tests it moved some heavy elements' by next to nothing, and Bi's in Bi₂Se₃ by over half."], "values": {"sites": {"Sb": {"isomer_shift_mm_per_s": -1.91, "quadrupole_coupling_mm_per_s": -2.04, "Vzz_1e21_V_per_m2": 4.65, "asymmetry": 0.58, "Vzz_axis": "at 87° to its shortest bond (to Pt)"}}}, "structure": {"cell": {"a": 6.958, "c": 5.456}, "sites": [["Pt", "1a", 0, 0, 0], ["Au", "2d", "1/3", "2/3", 0.5], ["Sb", "6k", 0.3568, 0, 0.2047]], "relaxed_in": "r²SCAN+rVV10", "starting_structure": "a calculated one from the Alexandria database"}, "ground_state": {"method": "r²SCAN+rVV10", "program": "dft", "energy_above_hull_meV_per_atom": 112, "magnetic_order": "none"}, "notes_on_the_results": {"notes": ["By Löwdin's projections, Sb's valence shell holds 1.81 s and 3.30 p electrons, of which the p orbital along the axis of Vzz holds 1.05 electrons, and the two across it 1.13 each on average. These counts move charge from anions to cations, so they compare only between sites with like neighbours, and to about 0.03 electron. In our tests an imbalance of under 0.2 electron followed the gradient poorly. In a few test crystals an s electron was worth about −19 mm/s of shift, and a p electron +1."]}, "run_times": {"this_property": ["r²SCAN+rVV10 single point with electric field gradients, 2 runs (9 atoms): 10 s (972 k-points) and 20 s (2,160 k-points) on 16 vCPUs (AMD EPYC).", "r²SCAN+rVV10 single point (9 atoms, 441 k-points): 33 s on 4 vCPUs (AMD EPYC).", "Together these used 10 vCPU-minutes."]}}